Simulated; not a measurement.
{"material": "amorphous SiO₂/largely crystalline HfO₂ with an oxide layer of 75% Th and 25% Sr", "family": "dipole layers between amorphous silica and largely crystalline hafnia", "design": {"dopant": "Sr", "codopant": "Th", "share": 75}, "added_cations_1e14_per_cm2": {"Sr": 1.81, "Th": 5.44}, "method": "Learned potentials made this structure. NEP89 quenched the two films, and PET-MAD relaxed them, and then, with every mass set to 25 u, melted the middle of the stack at 5000 K, held it at 3200 K for 4.5 ps, cooled it to 1400 K in 9 ps and then to 100 K, and relaxed it. r²SCAN at 500 eV (PAW, Γ point, dipole correction) then relaxed it for up to 12 steps, towards 0.12 eV/Å. Atoms tagged 0 stayed where the potentials put them, and those tagged 2 moved as one body. The undoped stacks' and crystalline oxides' values were calculated beforehand in the DFT code, with the same PAW files. A threshold shift is the vacuum step of a blank, which is the same stack with a layer of HfO₂, less this stack's.", "check_against_measurements": "This method missed its check: for six elements, differences between mean shifts were 0.32 V off, where 0.25 was allowed and predicting no change gives 0.44. That supports a large change's direction, and not its size. The other quantities are unchecked. Measured with Sr alone, in other stacks: the most negative of five caps of unknown dose (Kirsch et al., Applied Physics Letters, 2008), whose shifts were 0.25 to 0.6 V in size (Sivasubramani et al., VLSI Symposium 2007). No measured shift was compared for Th.", "limits": "There is no silicon channel, gate metal or fixed charge, and the layer was put at the interface by hand. The potentials have no explicit long-range electrostatics. PET-MAD's energies favour large dipoles more than r²SCAN's do, so it probably exaggerates differences between layers. The slab's free faces can set its gap. The melt's height is fixed by an assumed volume for each oxide, which the added thickness mostly repeats.", "note": "This is one small glass. Its step scatters from glass to glass by 0.6 to 1.2 V, depending on the layer, so only the mean of many is a prediction. A state's shares are as the DFT code divides it among the atoms, and another division would give other shares.", "zero_of_the_shifts": "The blank only adds HfO₂ to HfO₂, which should shift nothing, yet its vacuum step lies 0.26 ± 0.05 V from that of the stack with no layer, for an unknown cause. So the zero of these shifts is unsure by about that much, and those from the blank were mostly more negative than the measured ones.", "threshold_shift_of_all_cells_V": {"mean": -0.555, "standard_error": 0.072, "cells": 128, "mean_from_the_stack_with_no_layer": -0.291}, "r2SCAN": {"vacuum_step_hafnia_less_silica_eV": -1.018, "slab_gap_eV": 3.971, "highest_filled_state_shares": {"O": 0.94, "Si": 0.04, "Hf": 0.0, "Th": 0.0, "Sr": 0.02}, "lowest_empty_state_shares": {"O": 0.49, "Si": 0.01, "Hf": 0.38, "Th": 0.12, "Sr": 0.0}, "threshold_shift_V": 0.27, "largest_force_left_eV_per_angstrom": 0.1, "dopants": {"Sr": {"effective_coordination_number": 4.97, "oxygen_bond_angstrom": 2.527, "share_of_its_oxygens_on_Si": 0.9, "share_of_its_oxygens_on_Hf": 0.2}, "Th": {"effective_coordination_number": 5.79, "oxygen_bond_angstrom": 2.347, "share_of_its_oxygens_on_Si": 0.4, "share_of_its_oxygens_on_Hf": 0.63}}, "Si_O_Si_bridges": 40, "oxygens_on_one_Si": 16, "O_O_bonds": 0}, "structure_from_the_learned_potentials": {"cell_angstrom": [10.5, 10.5, 29.0], "elements": "O Si Si O Si Si O O O O O O O O Si Si O Si O O Si O Si O O O O O O O O O Si Si Si Si O Si O O O O O O O O O Si Si Si O O Si O Si Si Si O O Si O Si O O O O O O O O Si O O O O Hf O Hf Hf O O Hf O O Hf O O O O O O O O O Hf O O O O Hf Hf O Hf Hf Hf O O Hf O Hf O O Hf Hf Hf O Hf O Hf Hf O Hf O O O O O O O O O O O O Hf O O Hf O O Hf Hf O O O O O Th O Th O Th O O O O O Th Sr O Th O Sr Th O O", "tags": "0011110101001001111010101000011110000011100111111000010001011110000010012121122121112112222211121212122112222122222112121111111221211112222112121111111111111111111111", "positions_angstrom": [[3.792, 8.636, 7.421], [7.759, 6.128, 5.688], [8.597, 0.982, 8.455], [4.554, 9.667, 11.916], [10.326, 8.789, 8.551], [1.083, 7.655, 11.01], [2.529, 9.743, 5.492], [4.173, 5.386, 9.692], [0.84, 8.974, 7.295], [9.534, 7.388, 8.682], [9.82, 1.981, 7.823], [0.315, 0.647, 5.803], [0.724, 8.774, 9.878], [5.934, 2.507, 5.397], [5.158, 8.145, 8.162], [4.127, 0.628, 11.33], [6.555, 3.319, 9.357], [3.101, 1.482, 8.775], [0.769, 3.933, 12.965], [5.305, 6.587, 7.78], [10.188, 7.892, 15.455], [7.894, 6.068, 7.299], [5.2, 5.593, 11.005], [7.062, 10.428, 5.351], [8.901, 4.869, 9.489], [6.581, 5.103, 5.239], [7.075, 1.338, 7.549], [5.059, 8.904, 5.114], [7.426, 7.683, 5.279], [4.942, 8.426, 9.717], [2.647, 8.0, 11.276], [7.639, 1.127, 9.741], [7.524, 4.322, 10.184], [0.003, 4.905, 5.826], [1.467, 10.311, 6.576], [2.9, 5.617, 5.621], [6.392, 8.9, 7.419], [5.436, 4.038, 5.705], [4.958, 4.377, 11.977], [4.944, 6.995, 11.846], [2.453, 4.126, 18.122], [0.161, 3.307, 5.673], [8.515, 2.015, 5.5], [6.702, 5.722, 10.4], [0.512, 3.796, 15.684], [10.291, 6.513, 14.524], [2.731, 2.942, 9.214], [3.816, 1.414, 14.274], [6.062, 1.729, 9.176], [7.073, 1.446, 5.931], [10.377, 5.223, 7.425], [4.625, 1.343, 8.129], [3.629, 8.592, 5.785], [9.016, 4.064, 14.061], [6.535, 8.962, 5.78], [9.963, 1.967, 6.203], [4.356, 5.309, 8.044], [8.153, 3.925, 11.599], [9.2, 5.596, 5.105], [10.457, 3.288, 14.228], [3.046, 0.494, 10.139], [4.214, 8.282, 11.165], [9.226, 10.0, 8.432], [1.372, 5.433, 5.153], [4.016, 4.548, 5.034], [2.956, 5.472, 7.246], [5.168, 4.098, 7.32], [2.117, 0.875, 7.65], [10.443, 7.753, 12.152], [3.246, 7.139, 5.213], [9.157, 5.873, 8.278], [4.488, 2.888, 14.523], [4.186, 7.496, 23.966], [4.334, 1.863, 16.919], [0.688, 10.31, 23.922], [5.404, 10.142, 16.472], [9.426, 1.11, 18.112], [0.688, 3.69, 22.432], [4.188, 8.942, 22.444], [6.493, 0.64, 17.912], [5.94, 5.105, 21.95], [2.363, 5.258, 19.829], [5.793, 3.384, 18.361], [0.73, 3.985, 20.301], [4.187, 3.69, 22.434], [6.572, 5.077, 14.8], [10.227, 1.71, 14.404], [5.94, 10.355, 21.96], [0.687, 5.056, 23.907], [7.686, 10.31, 23.921], [7.69, 5.057, 23.907], [2.438, 5.104, 21.951], [2.431, 6.661, 18.2], [3.237, 6.492, 14.635], [2.471, 10.495, 19.905], [7.685, 2.252, 23.962], [2.279, 9.182, 18.408], [7.685, 7.497, 23.965], [4.992, 0.343, 14.651], [5.937, 6.352, 23.537], [6.019, 10.429, 19.837], [4.186, 2.25, 23.965], [0.688, 8.944, 22.447], [9.609, 5.113, 19.698], [7.743, 2.356, 18.379], [2.438, 2.576, 22.149], [9.438, 7.829, 22.155], [7.688, 8.943, 22.446], [9.436, 10.356, 21.965], [3.634, 2.586, 18.65], [5.937, 7.829, 22.154], [2.437, 10.356, 21.962], [9.437, 6.351, 23.537], [9.436, 1.109, 23.546], [2.437, 6.352, 23.537], [9.459, 8.921, 18.293], [0.655, 7.784, 18.559], [0.688, 2.252, 23.961], [9.258, 10.373, 19.781], [5.937, 1.105, 23.544], [4.37, 5.172, 16.538], [3.93, 8.015, 18.572], [5.851, 8.787, 18.522], [4.223, 6.466, 19.838], [7.649, 1.208, 20.09], [7.343, 2.95, 16.291], [3.988, 3.891, 20.283], [9.437, 2.577, 22.151], [4.192, 10.308, 23.918], [10.202, 9.474, 15.119], [4.189, 5.056, 23.907], [4.105, 9.168, 20.296], [8.082, 6.553, 19.376], [7.814, 3.906, 20.268], [7.646, 7.965, 17.853], [9.438, 5.104, 21.949], [5.936, 2.577, 22.15], [7.686, 3.691, 22.432], [2.438, 7.83, 22.154], [10.361, 5.945, 17.86], [5.402, 3.489, 16.241], [2.437, 1.107, 23.544], [7.696, 9.172, 20.258], [0.688, 7.496, 23.966], [0.986, 7.774, 16.439], [8.966, 3.928, 18.092], [3.569, 1.455, 12.62], [8.647, 5.047, 16.156], [2.423, 1.057, 15.033], [1.999, 5.573, 16.191], [0.612, 9.509, 20.271], [0.567, 0.723, 16.145], [8.8, 7.431, 16.207], [6.733, 8.829, 16.02], [4.292, 1.094, 19.876], [4.175, 8.514, 16.581], [6.656, 6.276, 17.273], [9.814, 5.634, 12.329], [2.586, 3.941, 11.252], [0.998, 6.005, 10.811], [5.28, 6.836, 15.163], [1.956, 1.401, 18.631], [6.651, 3.079, 13.19], [6.1, 5.286, 19.596], [5.392, 1.433, 10.696], [0.699, 6.592, 20.162]]}, "structure_after_r2SCAN": {"cell_angstrom": [10.5, 10.5, 29.0], "elements": "O Si Si O Si Si O O O O O O O O Si Si O Si O O Si O Si O O O O O O O O O Si Si Si Si O Si O O O O O O O O O Si Si Si O O Si O Si Si Si O O Si O Si O O O O O O O O Si O O O O Hf O Hf Hf O O Hf O O Hf O O O O O O O O O Hf O O O O Hf Hf O Hf Hf Hf O O Hf O Hf O O Hf Hf Hf O Hf O Hf Hf O Hf O O O O O O O O O O O O Hf O O Hf O O Hf Hf O O O O O Th O Th O Th O O O O O Th Sr O Th O Sr Th O O", "tags": "0011110101001001111010101000011110000011100111111000010001011110000010012121122121112112222211121212122112222122222112121111111221211112222112121111111111111111111111", "positions_angstrom": [[3.792, 8.636, 7.421], [7.759, 6.128, 5.688], [8.578, 0.983, 8.458], [4.534, 9.627, 11.92], [10.328, 8.791, 8.559], [1.061, 7.625, 11.015], [2.529, 9.743, 5.492], [4.122, 5.38, 9.678], [0.84, 8.974, 7.295], [9.526, 7.389, 8.678], [9.82, 1.981, 7.823], [0.315, 0.647, 5.803], [0.714, 8.759, 9.888], [5.934, 2.507, 5.397], [5.158, 8.145, 8.162], [4.051, 0.556, 11.299], [6.486, 3.305, 9.341], [3.103, 1.428, 8.793], [0.498, 3.902, 13.036], [5.305, 6.587, 7.78], [9.707, 7.867, 15.418], [7.894, 6.068, 7.299], [5.127, 5.557, 10.995], [7.062, 10.428, 5.351], [8.833, 4.878, 9.484], [6.581, 5.103, 5.239], [7.075, 1.338, 7.549], [5.059, 8.904, 5.114], [7.426, 7.683, 5.279], [4.959, 8.392, 9.724], [2.631, 7.956, 11.264], [7.604, 1.117, 9.74], [7.452, 4.303, 10.165], [0.003, 4.905, 5.826], [1.467, 10.311, 6.576], [2.9, 5.617, 5.621], [6.392, 8.9, 7.419], [5.436, 4.038, 5.705], [4.874, 4.327, 11.943], [4.893, 6.951, 11.86], [1.955, 4.06, 18.045], [0.161, 3.307, 5.673], [8.515, 2.015, 5.5], [6.633, 5.703, 10.4], [0.059, 3.751, 15.709], [9.849, 6.511, 14.466], [2.73, 2.844, 9.355], [3.428, 1.337, 14.185], [6.015, 1.712, 9.2], [7.073, 1.446, 5.931], [10.377, 5.223, 7.425], [4.625, 1.343, 8.129], [3.629, 8.592, 5.785], [8.658, 4.08, 14.023], [6.535, 8.962, 5.78], [9.963, 1.967, 6.203], [4.356, 5.309, 8.044], [8.041, 3.858, 11.571], [9.2, 5.596, 5.105], [10.066, 3.26, 14.224], [3.073, 0.321, 10.044], [4.196, 8.25, 11.156], [9.228, 10.008, 8.446], [1.372, 5.433, 5.153], [4.016, 4.548, 5.034], [2.956, 5.472, 7.246], [5.168, 4.098, 7.32], [2.117, 0.875, 7.65], [10.427, 7.75, 12.159], [3.246, 7.139, 5.213], [9.157, 5.873, 8.278], [4.138, 2.797, 14.399], [3.666, 7.475, 23.903], [3.92, 1.771, 16.793], [0.169, 10.29, 23.858], [4.897, 10.077, 16.425], [8.98, 1.059, 18.049], [0.168, 3.67, 22.368], [3.669, 8.921, 22.381], [6.047, 0.526, 17.839], [5.42, 5.085, 21.886], [1.857, 5.174, 19.759], [5.32, 3.329, 18.238], [0.208, 3.932, 20.237], [3.668, 3.669, 22.37], [6.083, 4.897, 14.846], [9.782, 1.692, 14.374], [5.42, 10.335, 21.896], [0.167, 5.035, 23.843], [7.166, 10.289, 23.858], [7.17, 5.036, 23.843], [1.918, 5.084, 21.887], [1.912, 6.595, 18.162], [2.786, 6.401, 14.523], [1.966, 10.463, 19.817], [7.166, 2.231, 23.899], [1.772, 9.125, 18.348], [7.166, 7.476, 23.902], [4.538, 0.213, 14.582], [5.417, 6.331, 23.473], [5.522, 10.386, 19.774], [3.666, 2.229, 23.901], [0.168, 8.923, 22.383], [9.088, 5.083, 19.657], [7.28, 2.258, 18.256], [1.919, 2.555, 22.086], [8.918, 7.808, 22.092], [7.168, 8.922, 22.382], [8.917, 10.335, 21.902], [3.191, 2.53, 18.5], [5.417, 7.808, 22.09], [1.917, 10.336, 21.899], [8.917, 6.33, 23.473], [8.916, 1.088, 23.482], [1.918, 6.331, 23.473], [8.943, 8.868, 18.245], [0.143, 7.733, 18.51], [0.168, 2.232, 23.898], [8.749, 10.326, 19.724], [5.417, 1.084, 23.48], [3.887, 5.095, 16.465], [3.417, 7.952, 18.532], [5.335, 8.723, 18.475], [3.722, 6.406, 19.779], [7.144, 1.171, 20.006], [6.932, 2.787, 16.213], [3.486, 3.823, 20.193], [8.917, 2.556, 22.088], [3.672, 10.287, 23.855], [9.689, 9.444, 15.097], [3.669, 5.035, 23.844], [3.575, 9.135, 20.235], [7.56, 6.515, 19.329], [7.298, 3.903, 20.24], [7.137, 7.919, 17.798], [8.919, 5.084, 21.886], [5.416, 2.556, 22.087], [7.166, 3.67, 22.369], [1.918, 7.81, 22.091], [9.842, 5.903, 17.811], [5.012, 3.448, 16.106], [1.918, 1.086, 23.481], [7.185, 9.136, 20.204], [0.168, 7.476, 23.902], [0.499, 7.735, 16.401], [8.431, 3.896, 18.056], [3.308, 1.363, 12.505], [8.2, 4.996, 16.128], [1.998, 1.056, 14.893], [1.568, 5.528, 16.141], [0.109, 9.489, 20.204], [0.146, 0.682, 16.114], [8.317, 7.368, 16.15], [6.222, 8.756, 15.958], [3.794, 1.045, 19.745], [3.682, 8.407, 16.529], [6.178, 6.221, 17.208], [9.679, 5.649, 12.283], [2.481, 3.886, 11.369], [0.935, 5.982, 10.802], [4.815, 6.766, 15.138], [1.512, 1.313, 18.433], [6.479, 2.949, 13.145], [5.598, 5.216, 19.521], [5.334, 1.399, 10.722], [0.184, 6.544, 20.11]]}, "run_times": ["melt and quench of 2 cells with the learned potential PET-MAD, 64 runs (166 atoms): 2,112 to 5,669 s each on 4 vCPUs (AMD EPYC, Intel Xeon).", "r²SCAN relaxation, 128 runs (166 atoms): 172 to 1,540 s each on 16 vCPUs (AMD EPYC, Intel Xeon).", "HSE06 single point, 4 runs (166 atoms): 456 to 964 s each on 16 vCPUs (AMD EPYC, Intel Xeon)."]}